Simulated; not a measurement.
{"formula": "Fr2CuCr4O14·2H2O", "space_group": "P-1", "property": "magnetic ground state among collinear orders", "method": {"name": "r²SCAN+U (U = 3 eV on Cu and 1 eV on Cr)", "program": "dft", "known_error": "It can choose the wrong order, or give one to a crystal that really has none, and on three antiferromagnets of divalent Cu in our tests, r²SCAN with a U made the strongest coupling 1.3 to 1.9 times the measured one."}, "notes": ["The moments are spins alone, and a site's is that within a sphere whose radius is about 0.4 of its atom's shortest bond.", "A label such as O1 counts that element's sites, in the structure's order.", "The values with spin–orbit coupling rest on a further run, with no atom moved and the spins started along c. All the others leave it out.", "Nearly all the compounds of Fr from which the hull is built are copies of like elements' compounds, so a missing competing phase is likelier than usual.", "In our tests on ten oxides and oxychlorides of divalent Cu, the gap in r²SCAN with a U missed measured ones by 0.4 eV on average, and was from 1.0 too narrow to 0.4 too wide."], "caution": "Some of these results are doubtful; see the notes after them.", "structure": {"cell": {"a": 7.614, "b": 7.798, "c": 7.916, "alpha": 93.35, "beta": 117.85, "gamma": 97.71}, "sites": [["Fr", "2i", 0.2745, 0.6724, 0.7527], ["Cu", "1a", 0, 0, 0], ["Cr", "2i", 0.2524, 0.1598, 0.4743], ["Cr", "2i", 0.2939, 0.6439, 0.2483], ["O", "2i", 0.0935, 0.1471, 0.2424], ["O", "2i", 0.117, 0.5746, 0.2952], ["O", "2i", 0.1559, 0.2385, 0.598], ["O", "2i", 0.1835, 0.1623, 0.9466], ["O", "2i", 0.248, 0.8103, 0.1343], ["O", "2i", 0.3001, 0.9738, 0.5297], ["O", "2i", 0.3218, 0.4921, 0.1182], ["O", "2i", 0.4783, 0.2985, 0.5289], ["H", "2i", 0.215, 0.2823, 0.0137], ["H", "2i", 0.1441, 0.1755, 0.8118]], "relaxed_in": "r²SCAN+U (U = 3 eV on Cu and 1 eV on Cr)", "starting_structure": "a guess, made by putting other elements into another crystal's structure, with its cell estimated from like compounds, by learned potentials and a fit to DFT's volumes"}, "values": {"magnetic_order": "ferromagnetic", "kind_of_order_is_decided_in_this_method": false, "net_moment_μB_per_formula_unit": 1.0, "magnetisation_T": 0.029, "site_moments_μB": {"Cu": 0.75, "O1": 0.04}, "with_spin_orbit": {"sizes_of_spin_moments_μB": {"Cu": 0.75}, "net_spin_moment_μB_per_formula_unit": 1.0}, "without_it_on_the_same_k_points": {"sizes_of_spin_moments_μB": {"Cu": 0.75}, "net_spin_moment_μB_per_formula_unit": 1.0}, "list_of_orders": [{"order": "spins opposed in all of the Cu–Cu pairs at 7.61 Å, all at 7.80 Å and none at 7.92 Å", "energy_meV_per_magnetic_atom": -0.1}, {"order": "spins opposed in none of the Cu–Cu pairs at 7.61 Å, all at 7.80 Å and none at 7.92 Å", "energy_meV_per_magnetic_atom": -0.1}, {"order": "spins opposed in all of the Cu–Cu pairs at 7.61 Å, all at 7.80 Å and all at 7.92 Å", "energy_meV_per_magnetic_atom": -0.1}, {"order": "spins opposed in all of the Cu–Cu pairs at 7.61 Å, none at 7.80 Å and none at 7.92 Å", "energy_meV_per_magnetic_atom": 0.0}, {"order": "parallel spins", "energy_meV_per_magnetic_atom": 0}]}, "ground_state": {"method": "r²SCAN+U", "program": "dft", "energy_above_hull_meV_per_atom": 0}, "notes_on_the_results": {"notes": ["By their coarse meshes of k-points, the list's energies can be several meV off.", "The crystal's relaxation moved far from the starting structure.", "The magnetic order is undecided, since the lowest states are too close to rank with confidence. One of them has opposed spins and no net moment, and the values are for another. The spins lie 7.6 Å or more apart and hardly couple, so they would be paramagnetic at all but the lowest temperatures.", "This is the lowest state found from nine collinear starts. The list's distances and energies, per Cu, are from rougher runs with fewer k-points, on the structure relaxed from parallel spins. With the full k-points, and relaxed only where that promised a gain, the best other state lies within 0.1 meV per Cu of it. The list leaves out further states, from 0.0 up.", "The electrons with a U may settle in several states, and this is the lowest that a search found in this cell."]}}